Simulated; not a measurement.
{"formula": "Ti3AlC2", "space_group": "P6_3/mmc", "property": "the elastic constants, and the bulk, shear and Young's moduli", "method": {"name": "small strains, starting from the crystal as relaxed in r²SCAN", "program": "VASP 6.6.1", "run_in": "r²SCAN", "as_run": ["VASP strained the relaxed crystal, in r²SCAN."], "in_general": "The cell is strained slightly along each independent direction, its atoms are relaxed, and the elastic constants are read from the stresses, in the ground state's own method and magnetic order. The moduli are Hill's means for a dense polycrystal at 0 K. They say how a perfect crystal gives at first, and nothing of when it yields or breaks. Our DFT code, VASP or ABINIT gives the forces and stresses, and our own scripts fit the constants to them. Outside our DFT code they also relax the atoms, and they correct VASP's stress for its cutoff."}, "notes": ["VASP strained the relaxed crystal, in r²SCAN."], "values": {"bulk_modulus_in_GPa": 167, "shear_modulus_in_GPa": 137, "Young's_modulus_in_GPa": 324}, "structure": {"cell": {"a": 3.069, "c": 18.641}, "sites": [["Ti", "2a", 0, 0, 0], ["Ti", "4f", "1/3", "2/3", 0.1269], ["Al", "2b", 0, 0, 0.25], ["C", "4f", "1/3", "2/3", 0.5694]], "relaxed_in": "r²SCAN", "starting_structure": "a calculated one from the Materials Project"}, "notes_on_the_results": {"notes": ["Elastic constants in GPa (atoms relaxed under strains of about 2%, x along a and y in the plane of a and b): C₁₁ = 379, C₁₂ = 79.8, C₁₃ = 70.2, C₃₃ = 314, C₄₄ = 128.", "A polycrystal, by Hill's mean: bulk modulus 167 GPa, shear modulus 137 GPa, Young's modulus 324 GPa, Poisson's ratio 0.18."]}, "run_times": {"this_calculation": ["The learned potential PET-OMat, finite-difference Hessian to precondition DFT's relaxation, 4 runs (12 atoms): 5 s each on 4 vCPUs (AMD EPYC), summing to 20 s.", "VASP, r²SCAN relaxation in a fixed cell for the elastic constants, 2 runs (12 atoms, 1,444 k-points, 3 steps): 7.7 to 15 min each on 16 vCPUs (AMD EPYC).", "VASP, r²SCAN relaxation in a fixed cell for the elastic constants, 2 runs (12 atoms, 1,444 k-points, 3 steps): 20 to 38 min each on 32 vCPUs.", "Together these used 37 vCPU-hours."]}}